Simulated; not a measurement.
{"material": "amorphous Ni₅₀B₃₅Ta₁₅", "nominal_atomic_percent": {"B": 35.0, "Ni": 50.0, "Ta": 15.0}, "how_its_cells_were_made": "The learned potential PET-MAD-S 1.6 cooled 6 melts of about 100 atoms (starting temperature 3500 to 4000 K) at 98 to 110 K/ps, with its pressure corrected to DFT's, to 45% of their starting temperature, and then to 300 K in a few ps. VASP, in r²SCAN at one k-point, without spin, then relaxed each glass's atoms and volume at 0 K. So fast a quench leaves more disorder than a real glass has, and the composition may really crystallise or unmix.", "cells": 6, "density": {"method": "The volume that VASP's r²SCAN gave after the learned potential's quench.", "known_error": "Against 31 measured amorphous metals it was 3% high on average, and its root-mean-square error in a change was 9%.", "g_per_cm3": 10.1}, "resistivity": {"method": "Calculated by the Kubo–Greenwood formula, in r²SCAN without spin, by our plane-wave PAW DFT code, at 500 eV on a shifted 3×3×3 mesh. The formula's delta function is broadened to a half-width of 0.1 eV at 1/e of its height. The cells' conductivities are averaged over the axes and then over the cells. The structure is VASP's relaxed one, with no thermal motion, so the temperature enters only by the Fermi function. Spin–orbit coupling, localisation beyond the cell, and a real sample's impurities, voids and surfaces are left out.", "known_error": "It narrowly missed our bar on 93 measured amorphous metals with under 40% of Mn, Fe and Co. It was about 10% low on average, and the root-mean-square error of the logarithm was 26% (32% among films), against 53% for one constant. By a split made afterwards, the 71 that are based on transition metals give 21% against 28%, with 83% of clearly different pairs in the right order, where our bar is 85%. All ten that measure over 300 µΩ cm came out at 0.4 to 0.7 of that. Only one of the 93 held nitrogen, and none was a boride or phosphide of an early transition metal.", "numerical_tests": "In tests on other cells, a 4×4×4 mesh moved seven resistivities by −2 to +7%. In PBEsol, 200 atoms moved three glasses' by about 1%, and raised a better conductor's by 19%. Our own sum on VASP's matrix elements agreed within 3% in three cells, in r²SCAN and PBEsol.", "cautions": ["Some of these results are doubtful; see the notes after them."], "at_300_k_microohm_cm": 180.0, "its_standard_error_over_the_cells": 3.0, "by_cell_microohm_cm": {"1": 178.0, "2": 185.0, "3": 190.0, "4": 171.0, "5": 173.0, "6": 184.0}, "at_other_broadenings_microohm_cm": {"0.05 eV": 193.0, "0.2 eV": 174.0, "0.4 eV": 173.0}, "notes_on_the_results": {"cautions": ["In cell 6, the program found no broadening at which the conductivity is level at 300 K.", "Among the checked alloys that were calculated at 100 to 200 µΩ cm, one constant did as well as this method (22%), so a small difference from another such alloy may not be real."]}}, "thermal_conductivity": {"method": "The electrons' part is from the same Kubo–Greenwood sums, in r²SCAN without spin, by our plane-wave PAW DFT code. The vibrations' part is by the harmonic theory of Allen and Feldman, in r²SCAN without spin, by our plane-wave PAW DFT code. That relaxed the atoms of cells 1 and 2 again, and found the force constants by perturbation theory, at 500 eV and Γ with the levels smeared by 0.2 eV. They were interpolated to 4×4×4 wavevectors, and the theory's delta function was given a standard deviation of 0.8 meV. The structure is frozen at every temperature. Anharmonicity and the long free paths of sound waves are left out.", "known_error": "It failed our check on 17 totals from laboratories, with a root-mean-square error of the logarithm of 44%, against 42% for a guess from one resistivity for all. Without one paper's three Fe–Sn films, whose values are indirect, those are 27 and 39%. By a split made afterwards, the seven non-magnetic ones, all bulk glasses of Zr or Pd, give 9 and 15%, but are too few to judge by. The electrons' part has the resistivity's error. In five non-magnetic glasses the vibrations' part was 0.4 to 0.8 of what the measured total leaves after the Wiedemann–Franz law. Only room temperature was compared.", "total_at_300_k_w_per_m_k": 4.69, "electrons_part_at_300_k_w_per_m_k": 4.08, "their_lorenz_number_v2_per_k2": 2.45e-08, "vibrations_part_at_300_k_w_per_m_k": 0.61, "total_by_temperature_w_per_m_k": {"100 K": 1.79, "150 K": 2.57, "200 K": 3.29, "250 K": 4.0, "300 K": 4.69, "400 K": 6.06, "500 K": 7.42, "600 K": 8.79}}, "thermopower": {"method": "The same Kubo–Greenwood sums, in r²SCAN without spin, by our plane-wave PAW DFT code.", "known_error": "It isn't converged in the mesh or the broadening, and halving or doubling that flipped its sign in about a third of 270 alloys. In three papers' nine glasses, eight of them based on Ca or Ga, its sign was right, and its root-mean-square error was 4 µV/K, against 6 for guessing zero. It didn't follow their changes with composition.", "at_300_k_microvolt_per_k": 2.1, "its_standard_error_over_the_cells": 2.0, "at_other_broadenings_microvolt_per_k": {"0.05 eV": 1.3, "0.2 eV": 2.6}}, "density_of_states": {"method": "Our sums over the same levels, in r²SCAN without spin, by our plane-wave PAW DFT code, each broadened by exp(−x²/s²) with s = 0.15 eV, and counting both spins.", "known_error": "It wasn't checked against measurements. A measured Sommerfeld coefficient is larger than the bare one, by the electrons' coupling to vibrations and spins.", "at_the_fermi_level_per_ev_and_atom": 0.49, "bare_sommerfeld_coefficient_mj_per_k2_and_mole_of_atoms": 1.2, "by_depth_below_the_fermi_level_per_ev_and_atom": {"0.5 eV": 0.68, "1 eV": 1.02, "1.5 eV": 1.35, "2 eV": 1.36, "2.5 eV": 1.3, "3 eV": 1.36, "3.5 eV": 1.26, "4 eV": 0.96, "4.5 eV": 0.77, "5 eV": 0.56, "5.5 eV": 0.42, "6 eV": 0.33, "6.5 eV": 0.29, "7 eV": 0.24, "7.5 eV": 0.17, "8 eV": 0.17}}, "thermodynamics": {"method": "Our harmonic sums over the modes of cells 1 and 2, in r²SCAN without spin, by our plane-wave PAW DFT code, at constant volume and with no part for electrons or spins.", "known_error": "They weren't checked against measurements. They leave out anharmonicity, expansion, the glass transition and the configurational entropy.", "heat_capacity_j_per_g_k": {"100 K": 0.167, "150 K": 0.235, "200 K": 0.282, "250 K": 0.314, "300 K": 0.337, "400 K": 0.365, "500 K": 0.38, "600 K": 0.39}, "vibrational_entropy_at_300_k_j_per_k_and_mole_of_atoms": 23.5, "zero_point_energy_mev_per_atom": 57.0}, "run_times": ["r²SCAN ground state and Kubo–Greenwood sums in our DFT code, 6 runs (100 atoms): 136 to 174 s each on 16 vCPUs (AMD EPYC).", "r²SCAN relaxation, perturbation theory and Allen–Feldman sums in our DFT code, 2 runs (100 atoms): 431 to 506 s each on 16 vCPUs (AMD EPYC)."]}